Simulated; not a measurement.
{"formula": "Tl2AgUSe4", "space_group": "P2/m", "property": "orbital make-up of the electronic states", "method": {"name": "r²SCAN+rVV10, with Löwdin's projections of the states", "program": "our DFT code", "known_error": "In our tests on 61 crystals, our DFT code and VASP agreed within 0.05 eV on a centre and 1 point on a share nine times in ten, but another choice of orbitals often changes a share by 10 to 60% of itself, and typically moves a centre by 0.1 eV, or by 0.3 for an early metal's d and 0.7 for a metal's p."}, "notes": ["Our DFT code projects the states on free atoms' orbitals, made orthogonal by Löwdin's method, and our own script averages over energy, so counts and shares are approximate.", "A shell's centre is the mean energy of the middle 80% of its filled states, over all its element's atoms, and its marks are the means around their 10% and 90% points. Its count includes its share of the bonds, so a formally empty shell has one too.", "Energies are from the valence-band top, and states are counted down to −12 eV, or −17 for Tl 6s, Tl 6p, U 6d and Se 4p. A shell may have gaps between its marks, so its centre is a mean and needn't be a level. Weight in a distant band can pull a mark far out, and the centre too.", "In reality the 5f states of U are much changed by spin–orbit coupling and by correlation, which are left out, so their figures are only a rough guide.", "The shares of the highest filled and the lowest empty state are means over any states that are degenerate with them. Those within 0.3 eV can differ, since a flatter band nearby can outweigh that state.", "The rest of the states lies in shells that aren't named, such as most elements' outer s, or in no orbital, as between the atoms. Most metals' empty p shells aren't projected on, so their neighbours' counts and shares take in part of that weight.", "The d shell of U is wide enough to take in part of the neighbours' states, so its weight in the filled states can be too high.", "These states are calculated without spin–orbit coupling, which would split Se 4p and Tl 6p, and could mix or swap the make-up of the band edges.", "The remaining notes are on the crystal's structure and ground state.", "A partly filled 5f shell has several states in r²SCAN, and a calculation can end in one that is up to 0.1 eV per atom above the lowest, with another gap and another ranking of the magnetic orders.", "The ground state's moments on uranium are the spins alone, without the orbital moments that spin–orbit coupling brings. The real moments on uranium, and their order, may be quite different, or they may vanish.", "r²SCAN puts the filled 5f levels of uranium too high and the empty ones too low, so the real gap may be much wider than r²SCAN's.", "The ground state's two gaps alone don't show whether spin–orbit coupling has inverted the bands.", "r²SCAN+rVV10 can choose the wrong magnetic order, or give one to a crystal that really has none."], "values": {"filled_shells": {"Tl 6s": {"electrons_per_atom": 1.8, "centre_eV": -4.92, "lower_mark_eV": -6.5, "upper_mark_eV": -1.4}, "Tl 6p": {"electrons_per_atom": 1.0, "centre_eV": null, "lower_mark_eV": null, "upper_mark_eV": -1.3}, "Ag 4d": {"electrons_per_atom": 9.8, "centre_eV": -3.58, "lower_mark_eV": -4.3, "upper_mark_eV": -1.9}, "U 6d": {"electrons_per_atom": 2.6, "centre_eV": null, "lower_mark_eV": null, "upper_mark_eV": -1.6}, "U 5f": {"electrons_per_atom": 2.9, "centre_eV": -1.26, "lower_mark_eV": -2.6, "upper_mark_eV": -0.6}, "Se 4p": {"electrons_per_atom": 4.4, "centre_eV": -2.67, "lower_mark_eV": -4.8, "upper_mark_eV": -0.8}}, "shares_within_0.3_eV_of_the_valence_band_top_percent": {"Se 4p": 64, "Ag 4d": 15, "U 5f": 9, "Tl 6s": 4, "U 6d": 4, "Tl 6p": 2, "the rest": 2}, "shares_within_0.3_eV_of_the_conduction_band_bottom_percent": {"U 5f": 77, "Se 4p": 13, "Tl 6p": 3, "U 6d": 3, "Tl 6s": 1, "Ag 4d": 1, "the rest": 2}, "shares_of_the_highest_filled_state_percent": {"Se 4p": 78, "Ag 4d": 19, "U 6d": 1, "the rest": 2}, "shares_of_the_lowest_empty_state_percent": {"U 5f": 76, "U 6d": 9, "Se 4p": 7, "Tl 6p": 5, "Ag 4d": 1, "the rest": 2}}, "structure": {"cell": {"a": 6.678, "b": 4.201, "c": 8.058, "beta": 107.36}, "sites": [["Tl", "1a", 0, 0, 0], ["Tl", "1e", 0.5, 0.5, 0], ["Ag", "1f", 0, 0.5, 0.5], ["U", "1g", 0.5, 0, 0.5], ["Se", "2m", 0.2524, 0, 0.7094], ["Se", "2n", 0.2702, 0.5, 0.2939]], "relaxed_in": "r²SCAN+rVV10", "starting_structure": "a calculated one from the Alexandria database"}, "ground_state": {"method": "r²SCAN+rVV10", "program": "our DFT code", "energy_above_hull_meV_per_atom": 45, "magnetic_order": "antiferromagnetic"}, "notes_on_the_results": {"notes": ["Part of Tl 6p lies far down, among the s bands, which pull its lower mark down to −12.8 eV, and can pull its centre too, which comes out at −4.81 eV, so neither is given as a value.", "Part of U 6d lies far down, among the s bands, which pull its lower mark down to −13.0 eV, and can pull its centre too, which comes out at −4.59 eV, so neither is given as a value."]}, "run_times": {"this_property": ["Our DFT code, r²SCAN+rVV10 single point with density of states (16 atoms, 4×4×4 k-mesh, 8×8×8 k-mesh for the density of states, spin-polarised): 2.5 min on 16 vCPUs (Intel Xeon)."]}}